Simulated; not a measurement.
{"formula": "ZrPtGa", "space_group": "P-62c", "property": "electron–phonon coupling and superconductivity", "method": {"name": "Harmonic phonons and their coupling to the electrons by linear response in r²SCAN, without spin–orbit coupling, and then the isotropic Eliashberg equations, with an assumed μ* of 0.13, the conventional value (arXiv:cond-mat/9604124), which we take at the phonons' root mean square energy", "program": "dft", "known_error": "In our tests on 39 superconductors it gave 0.3 to 5.5 times the measured transition temperature, and typically 1.3 times, on 20 its λ was typically 1.5 times the value inferred from experiment, and a few metals that hardly superconduct, or don't, got transitions of up to 12 K."}, "notes": ["The mesh of phonons stands for a supercell 14 Å wide. The electrons' smearing of 0.4 eV, with which the phonons were calculated, can hide a weak charge-density wave. For the sums over the Fermi surface, the phonons and their coupling were interpolated onto a much denser mesh.", "Spin–orbit coupling is left out, which may matter with Pt.", "Our own script gets the gap at 0 K, which is Δ and not 2Δ, from the isotropic transition by Mitrović's fit, the coherence length from that gap, and the penetration depth from λ and the plasma energy, as means over directions for a crystal without defects."], "caution": "Some of these results are doubtful; see the notes after them.", "values": {"electron_phonon_coupling_lambda": 0.51, "lambda_by_the_element_that_moves": {"Zr": 0.13, "Pt": 0.26, "Ga": 0.12}, "three_lowest_branches_share_of_lambda_percent": 20, "most_strongly_coupled_share_of_the_zone_that_gives_half_of_lambda_percent": 30, "superconducting_temperature_K": 1.1, "superconducting_temperature_at_other_mu_star_K": {"0.10": 1.8, "0.16": 0.56}, "superconducting_temperature_anisotropic_K": 1.1, "superconducting_temperature_by_mcmillans_formula_K": 1.2, "superconducting_temperature_by_allen_and_dynes_formula_K": 1.2, "superconducting_gap_meV": 0.16, "gap_spread_percent": 22, "london_penetration_depth_nm": 130, "coherence_length_nm": 210, "sommerfeld_coefficient_with_phonon_enhancement_mJ_per_K2_per_mol_of_formula_units": 4.1, "states_of_both_spins_at_fermi_level_per_eV_per_atom": 0.38, "plasma_energy_eV": 1.9, "root_mean_square_fermi_speed_1e6_m_per_s": 0.25, "coupling_weighted_logarithmic_mean_phonon_energy_meV": 12, "coupling_weighted_root_mean_square_phonon_energy_meV": 15, "lambda_times_mean_square_phonon_energy_meV2": 110, "phonon_energy_below_which_half_of_lambda_lies_meV": 12, "highest_phonon_energy_meV": 30}, "structure": {"cell": {"a": 7.156, "c": 7.122}, "sites": [["Zr", "6h", 0.0219, 0.4087, 0.25], ["Pt", "2b", 0, 0, 0.25], ["Pt", "4f", "1/3", "2/3", 0.5316], ["Ga", "6g", 0.7332, 0, 0]], "relaxed_in": "r²SCAN", "starting_structure": "a calculated one from the Materials Project"}, "ground_state": {"method": "r²SCAN", "program": "dft", "energy_above_hull_meV_per_atom": 0, "magnetic_order": "none"}, "notes_on_the_results": {"notes": ["The density of states is averaged over much less than 0.1 eV, and a mean over that range differs from it.", "The anisotropic transition temperature is from equations that let the gap vary over the Fermi surface, and follow the density of states away from the Fermi level. At a quarter of that temperature, the middle 90% of the states at the Fermi level have gaps of 0.15 to 0.18 meV, a spread of 22% of their mean.", "With an eighth of the points on the mesh for the Fermi surface, λ comes out 3% lower, and the transition 0.2 K lower. The full mesh's density of states is within 3% of the converged one. The phonons' own mesh wasn't refined.", "The remaining notes are on the crystal's structure and ground state.", "Spin–orbit coupling takes the ground state's density of states at the Fermi level from 0.36 to 0.27 per eV per atom."]}, "run_times": {"this_property": ["r²SCAN single point, 2 runs (18 atoms): 36 s (4×4×4 k-mesh) and 80 s (7×7×7 k-mesh) on 4 vCPUs (Intel Xeon).", "r²SCAN relaxation (18 atoms, 162 k-points, 5 steps): 26 s on 16 vCPUs (Intel Xeon).", "r²SCAN DFPT electron–phonon coupling with its ground state, Boltzmann resistivity and Eliashberg equations (18 atoms, 4×4×4 k-mesh, 2×2×2 q-mesh, 12×12×12 fine k- and q-mesh): 24 min on 60 vCPUs (Intel Xeon).", "Together these used 24 vCPU-hours."]}}